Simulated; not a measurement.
{"material": "amorphous Ti₃₈Zr₂₈Y₂₁Lu₁₃ oxide", "nominal_atomic_percent": {"Lu": 4.59, "O": 64.66, "Ti": 13.43, "Y": 7.42, "Zr": 9.89}, "how_its_cells_were_made": "The learned potential PET-MAD-S 1.6 cooled 6 melts of about 100 atoms (starting temperature 3700 to 4500 K) at 81 to 98 K/ps, with its pressure corrected to DFT's, to 45% of their starting temperature, and then to 300 K in a few ps. VASP, in r²SCAN+rVV10 without spin, then relaxed each glass's atoms and volume at 0 K. Springs kept the hot anions from pairing. So fast a quench leaves more disorder than a real glass has, and the composition may really crystallise or unmix.", "cell": "Number 4 of 6. One cell's values scatter about the glass's.", "atoms_in_the_cell": {"Lu": 4, "O": 66, "Ti": 14, "Y": 8, "Zr": 10}, "structure": {"method": "A learned potential's quench, last relaxed in r²SCAN+rVV10 by our DFT code.", "cubic_cell_side_angstrom": 10.694, "positions_angstrom": {"Lu": [[10.37, 2.16, 6.06], [10.69, 5.66, 1.58], [5.81, 1.85, 0.1], [5.84, 6.43, 0.58]], "O": [[7.93, 9.61, 1.32], [6.74, 10.62, 9.53], [3.27, 1.58, 3.42], [0.44, 7.52, 0.3], [4.09, 0.72, 9.66], [2.09, 2.67, 0.54], [1.84, 1.79, 8.59], [5.13, 1.09, 6.79], [1.82, 5.1, 0.18], [6.79, 5.93, 7.49], [3.72, 4.16, 3.5], [9.26, 8.13, 5.34], [6.23, 4.35, 4.69], [1.01, 9.38, 4.98], [9.93, 4.31, 10.55], [1.52, 7.03, 2.46], [4.53, 7.33, 4.53], [4.52, 8.68, 10.61], [5.96, 8.01, 2.07], [3.39, 9.12, 2.31], [7.55, 3.43, 8.03], [9.22, 4.02, 2.3], [7.3, 6.6, 4.83], [2.07, 9.94, 10.55], [5.8, 1.88, 4.34], [1.84, 6.98, 5.09], [8.34, 9.01, 7.53], [0.72, 1.88, 4.13], [8.51, 2.96, 5.37], [2.11, 9.99, 7.98], [5.53, 0.2, 1.45], [3.98, 9.96, 4.88], [3.8, 6.13, 1.28], [0.63, 7.93, 7.29], [10.59, 1.5, 10.18], [10.15, 3.32, 8.07], [4.77, 5.71, 9.45], [10.21, 6.12, 3.91], [1.13, 0.46, 1.98], [9.59, 0.25, 5.23], [6.29, 8.11, 6.47], [1.08, 3.86, 5.56], [10.32, 9.38, 9.45], [3.02, 2.19, 5.88], [4.49, 3.21, 1.29], [9.28, 0.99, 2.6], [5.16, 4.0, 6.91], [6.8, 2.65, 2.07], [0.88, 5.63, 8.52], [6.53, 9.58, 3.99], [2.81, 4.05, 8.44], [7.6, 0.94, 7.03], [5.18, 2.98, 9.16], [7.9, 2.43, 10.67], [3.63, 6.44, 7.04], [9.36, 6.9, 9.22], [2.51, 7.53, 9.41], [8.74, 6.77, 1.49], [9.16, 5.69, 6.7], [10.11, 8.79, 2.83], [1.36, 4.01, 2.61], [10.4, 0.6, 7.66], [4.54, 9.28, 7.79], [6.56, 5.02, 2.12], [7.25, 4.97, 10.14], [7.1, 7.97, 10.23]], "Ti": [[0.61, 7.61, 3.9], [3.54, 9.69, 9.25], [8.0, 7.37, 6.55], [2.1, 3.09, 4.23], [0.87, 0.12, 9.28], [2.9, 4.26, 1.47], [0.52, 7.41, 9.08], [4.16, 1.06, 4.93], [3.13, 5.89, 8.68], [7.88, 3.96, 1.03], [5.47, 3.68, 3.03], [4.88, 8.75, 3.46], [6.27, 9.43, 0.35], [5.99, 4.53, 8.55]], "Y": [[8.03, 8.05, 3.29], [3.12, 0.64, 1.37], [8.71, 1.51, 8.89], [2.85, 8.58, 6.24], [0.61, 5.77, 6.3], [10.69, 2.29, 1.61], [8.45, 4.79, 4.26], [7.24, 0.66, 2.94]], "Zr": [[10.14, 9.56, 6.59], [5.46, 6.05, 5.82], [3.69, 2.22, 7.94], [8.96, 4.93, 8.68], [9.07, 8.26, 0.18], [6.67, 2.59, 6.2], [6.44, 9.97, 7.48], [0.05, 10.6, 3.53], [2.63, 7.78, 0.94], [1.08, 3.5, 9.53]]}}, "density": {"method": "The volume that VASP's r²SCAN+rVV10 gave after the learned potential's quench.", "known_error": "It was 4% from the measured density (root mean square) in 45 oxide glasses and dense films.", "g_per_cm3": 5.5}, "thermal_conductivity": {"method": "Calculated by the harmonic theory of Allen and Feldman, in r²SCAN+rVV10 without spin, by our plane-wave PAW DFT code. That relaxed the cell's atoms again at its volume, to 0.003 eV/Å, and found its force constants by perturbation theory, at 500 eV and Γ. They were interpolated to 4×4×4 wavevectors, with the long-ranged forces of the Born charges. A mode's diffusivity sums its couplings to the others by the heat flux, and we gave that sum's delta function a Gaussian's standard deviation of 1.1 meV, which is four spacings of the lower half of the modes. The modes have Bose–Einstein statistics, and the structure is frozen at every temperature. Anharmonicity, the long free paths of sound waves, any electrons' heat and a film's interfaces are left out.", "known_error": "It usually reads low, and it failed its check on films. For about 55 bulk oxide glasses at room temperature, it gave a median 0.8 of the measured value, and 0.65 to 1.1 for eight in ten. About a quarter of those were measured as diffusivities, which we multiplied by our own heat capacities. For 19 oxide and nitride films the median was 0.8 too, but that range was 0.5 to 1.6, and it predicted the changes between one laboratory's films no better than assuming none. In–Zn and In–Ga–Zn oxides read 0.45 to 0.75, and no oxide of Hf or Zr could be checked. Other temperatures are nearly unchecked, and the cold values can be much lower still, as Si₃N₄'s was at 100 K.", "at_300_k_w_per_m_k": 0.985, "along_x_y_and_z_at_300_k_w_per_m_k": [1.05, 0.971, 0.935], "by_temperature_w_per_m_k": {"100 K": 0.453, "150 K": 0.658, "200 K": 0.808, "250 K": 0.912, "300 K": 0.985, "400 K": 1.07, "500 K": 1.12, "600 K": 1.15}}, "dielectric_response": {"method": "Perturbation theory in r²SCAN+rVV10 by our DFT code, on a shifted 2×2×2 mesh, with the ions' part from the harmonic modes at Γ. One soft mode can dominate that part in a cell.", "known_error": "These weren't themselves checked against measurements. In 356 oxide cells both constants were a median 2% above those of a method in VASP, whose static constant erred by about 25% against measured oxides. That one was 1.6 to 1.8 times too high for five of nine films with much La or Zr, and only 0.4 to 0.6 of the four highest measured constants, those of Nb₂O₅, SrTa₂O₆, LaLuO₃ and a bismuth borate.", "electronic_dielectric_constant": 4.89, "static_dielectric_constant": 27.6, "mean_born_charges_e": {"Lu": 3.86, "O": -2.56, "Ti": 4.88, "Y": 4.06, "Zr": 5.26}}, "run_times": ["r²SCAN+rVV10 relaxation, perturbation theory with a field and Allen–Feldman sums in our DFT code (102 atoms): 658 s on 16 vCPUs (AMD EPYC)."]}